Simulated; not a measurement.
{"formula": "SrYAgSe3", "space_group": "Pnma", "property": "effective masses", "method": {"name": "r²SCAN+rVV10 without spin–orbit coupling or phonons, as the bare bands' conductivity masses, averaged over each edge's carriers at 300 K", "program": "The DFT code and BoltzTraP2 26.3.1", "known_error": "In our tests against HSE06 with spin–orbit coupling, r²SCAN's mean masses were 8% off for the electrons of 12 semiconductors and 13% off for the holes of nine, which were mostly too light."}, "notes": ["A carrier's mass is the harmonic mean over directions.", "The distance to the next band is the least at one k-point, among the states within 0.1 eV of the edge.", "The remaining notes are on the crystal's structure and ground state.", "r²SCAN+rVV10 puts Cu's and Ag's filled d levels too high, so such a compound's gap is typically 0.6 to 1.1 eV too narrow, and can close."], "caution": "The crystal's structure or ground state is in some doubt; see the notes after the results.", "values": {"electron_mass_mₑ": 0.73, "electron_masses_by_direction_mₑ": {"along b": 0.42, "along c": 1.1, "along a": 1.3}, "electron_density_of_states_mass_mₑ": 0.81, "effective_density_of_conduction_states_at_300_K_per_cm3": 1.8e+19, "conduction_bottom_at": "Γ", "distance_to_the_next_conduction_band_eV": 0.14, "hole_mass_mₑ": 0.81, "hole_masses_by_direction_mₑ": {"along b": 0.62, "along a": 0.71, "along c": 1.4}, "hole_density_of_states_mass_mₑ": 1.1, "effective_density_of_valence_states_at_300_K_per_cm3": 2.9e+19, "valence_top_at": "Γ", "distance_to_the_next_valence_band_eV": 0.0}, "structure": {"cell": {"a": 10.635, "b": 4.162, "c": 13.716}, "sites": [["Ag", "4c", 0.2454, 0.25, 0.2223], ["Sr", "4c", 0.2574, 0.25, 0.5048], ["Y", "4c", 0.006, 0.25, 0.7482], ["Se", "4c", 0.0489, 0.25, 0.1097], ["Se", "4c", 0.2552, 0.25, 0.8393], ["Se", "4c", 0.4391, 0.25, 0.1074]], "relaxed_in": "r²SCAN+rVV10", "starting_structure": "a calculated one from the Open Quantum Materials Database"}, "ground_state": {"method": "r²SCAN+rVV10", "program": "dft", "energy_above_hull_meV_per_atom": 9, "magnetic_order": "none"}, "notes_on_the_results": {"notes": ["The remaining notes are on the crystal's structure and ground state.", "The crystal lies 9 meV per atom above another structure of this formula, one from Alexandria in space group P2_1/m."]}, "run_times": {"this_property": ["r²SCAN+rVV10 single point with band energies, 6 runs (24 atoms, 20 k-points): from 32 s (bands at 24 k-points) to 1.7 min (bands at 320 k-points) on 16 vCPUs, summing to 6.8 min.", "BoltzTraP2, band interpolation and Boltzmann transport (24 atoms, 9 bands, 430 irreducible k-points): 6 s on 4 vCPUs (Intel Xeon).", "Together these used 1.8 vCPU-hours."]}}